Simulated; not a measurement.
{"formula": "Bi2(SeO3)2(SeO4)", "space_group": "C2/c", "property": "point defect", "of": {"defect": "O vacancy", "site": ["O", "8f", 0.0927, 0.0121, 0.305]}, "method": {"name": "r²SCAN supercell at one k-point, searched from several starting structures in PBEsol, corrected for its size, and set against HSE06's band edges", "program": "VASP 6.6.1, with our DFT code for the band edges and the permittivity, and pydefect 0.10.1 for the correction", "known_error": "Seven anion vacancies' levels were 0.6 eV from measured ones on average; formation energies were 0.5 eV off for Schottky and Frenkel pairs, nearly all in halides, and a like calculation of neutral oxygen vacancies was 0.8 eV off."}, "notes": ["The band edges are HSE06's, by our DFT code, 5.0 eV apart. Aligned by the mean electrostatic potential, HSE06's valence-band top lies 0.58 eV below r²SCAN's, and its conduction-band bottom 0.38 eV above r²SCAN's, whose gap is 4.03 eV with the supercell's settings. These values leave out spin–orbit coupling, which narrows the ground state's gap by 0.41 eV. Unless it is said below, a deep level stays put while those edges move, so its depth changes by that edge's shift.", "The remaining notes are on the crystal's structure and ground state.", "With spin–orbit coupling a gap in r²SCAN is usually too narrow, so it needn't be nearer the real one than the gap without."], "caution": "Some of these results are doubtful; see the notes after them.", "values": {"stable_charges": null, "transition_levels": null, "formation_energy_with_fermi_level_at_valence_band_top_eV": null, "formation_energy_with_fermi_level_in_mid_gap_eV": null}, "structure": {"cell": {"a": 15.994, "b": 7.568, "c": 8.089, "beta": 112.99}, "sites": [["Bi", "8f", 0.18, 0.1536, 0.1505], ["Se", "4e", 0, 0.8911, 0.25], ["Se", "8f", 0.1261, 0.4271, 0.4675], ["O", "8f", 0.0196, 0.2282, 0.9318], ["O", "8f", 0.0927, 0.0121, 0.305], ["O", "8f", 0.1294, 0.3747, 0.2654], ["O", "8f", 0.1914, 0.2711, 0.6112], ["O", "8f", 0.2053, 0.3995, 0.0185]], "relaxed_in": "r²SCAN", "starting_structure": "a measured one from the Crystallography Open Database"}, "ground_state": {"method": "r²SCAN", "program": "our DFT code", "energy_above_hull_meV_per_atom": 0, "magnetic_order": "none"}, "notes_on_the_results": {"notes": ["Charges from +2 to −2 were calculated, in a supercell of 90 atoms whose images lie 9.7 Å apart. There, at one mean-value k-point, away from Γ, VASP relaxed nine defect structures with PBEsol, and then, with r²SCAN, the best at each charge that the defect held. A relaxation stops, often at its first step in the second functional, once it is predicted to gain under 4 meV more in the first or 8 meV in the second, and that gain is counted. One that runs out of steps may have up to 50 meV left. The size correction (after Kumagai and Oba) uses a static permittivity of 12 to 22 by axis. Of three sites it is on the one that is lowest at a charge of 0, by 0.04 and 2.15 eV in PBEsol. Its other charges were started only there, and on another site its levels may differ. Of the five sites that O has, only three were calculated.", "The defect's levels aren't settled, since at a charge of −2 the whole cell rearranged. Started from the same rearrangement, the perfect supercell gains nothing that matters in PBEsol, so the rearrangement is the defect's own, and reaches too far for this cell.", "The study goes on without counting those runs of the defect, so none of the numbers below is settled. That leaves no calculated state at a charge of −2, though one there may be stable. It may lie far lower, so any formation energy below may be far too high, and any charge beyond those that were calculated is a guess. As the Fermi level rises through the gap, the defect's charge goes from 0 to −1. (0/−1) lies 3.30 eV above the valence-band top and 1.69 eV below the conduction-band bottom.", "At a charge of 0, its nearest Se (at first 1.65 Å away) moves about 0.25 Å inwards. At a charge of −1, with one unpaired electron and 86% of the atoms' spin on two O and one Se, its nearest Se (at first 1.65 Å away) moves about 0.3 Å inwards.", "Formation energy, not settled: 0.36 eV with the Fermi level in mid-gap (0.36 eV at the valence-band top and −1.33 eV at the conduction-band bottom), with a chemical potential, counted from the element at 0 K, of −0.41 eV for O, in equilibrium with solid Bi₂(SeO₃)₃ from the Materials Project. By these energies the crystal can't form from O₂ at 1000 K and 1 bar (−1.10 eV for O), so the growth that needs the least of that gas is taken, whether or not it is the best. Where the energy is below zero, the defect would form until it had moved the Fermi level.", "At a charge of −1 the defect can capture a hole from the valence-band top, which frees 3.30 eV. Its luminescence isn't settled, since its levels aren't, so these numbers are only for information. The atoms then move, by 7.3 amu^½ Å in mass-weighted distance, and give 2.38 eV to phonons, so the emission peaks at 0.93 eV. Of that relaxation, 0.11 eV is the correction for the cell's size, mostly for the ions' polarisation beyond it. The motion and its forces are only those within the cell. By the forces that set off that motion, the phonons' mean energy is 31 meV, and so the Huang–Rhys factor is 77. That makes the band 0.64 eV wide at half its height in the cold, and 0.87 eV at 300 K. The two states' parabolas cross 0.09 eV up, which is the classical barrier to capture without light. Any error in HSE06's gap passes into these energies.", "At a charge of −2 at least one starting structure didn't settle, or rearranged the whole cell, and is left out.", "These further numbers aren't settled. A state at a charge of −2 isn't counted, since the whole cell rearranged. If it is counted, then by r²SCAN's own states, at 0, −1 and −2, (0/−2) lies 2.43 eV below the conduction-band bottom.", "The remaining notes are on the crystal's structure and ground state.", "The ground state's band edges weren't searched for again with spin–orbit coupling, so its gap with that may be too wide.", "Without spin–orbit coupling, a wide gap in r²SCAN of an oxide of Bi is typically within about 10% of the measured edge of absorption."]}, "run_times": {"this_property": ["Our DFT code, r²SCAN single point (30 atoms, 3×3×3 k-mesh): 13 s on 4 vCPUs (AMD EPYC 9R45).", "Our DFT code, HSE06 single point with band energies (30 atoms, 16 k-points, bands at 3 k-points): 1.7 min on 16 vCPUs (AMD EPYC).", "Our DFT code, r²SCAN single point with band energies (30 atoms, 48 k-points, bands at 4 k-points): 16 s on 4 vCPUs (AMD EPYC 9R45).", "Our DFT code, r²SCAN DFPT Γ-point phonons, permittivity and Born charges with their ground state (30 atoms, 3×3×3 k-mesh, 3×3×3 k-mesh for the density and further k-points of its own for the field's response): 75 s on 16 vCPUs (AMD EPYC).", "pydefect, finite-size charge corrections, 9 runs: 2 to 3 s each on 4 vCPUs, summing to 23 s.", "Its runs, timed or not, include those on the perfect crystal, and any on an element, but not those behind its hull of competing phases."]}}